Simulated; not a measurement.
{"formula": "Na3FeIn2O6", "space_group": "C2/m", "property": "refractive index and optical absorption", "method": {"name": "r²SCAN+U by independent particles, moved to HSE06's gap, without excitons, local fields, phonons or spin–orbit coupling", "program": "dft", "known_error": "We have no test on magnets, and in our tests on 54 other crystals with direct gaps over 1.2 eV, it missed the refractive index measured below the gap by 3% on average."}, "notes": ["In a magnet one shift for all transitions is crude, and those within an ion's own shell, which colour many such crystals, are missing.", "Spin–orbit coupling, which is left out, may change the gap and this spectrum.", "The onsets share the error of HSE06's gap. In our tests on 44 magnetic insulators of 3d metals, HSE06 missed the measured gap, mostly an edge of absorption, by 0.7 eV on average, and was usually too wide.", "The remaining notes are on the crystal's structure and ground state.", "In our tests on oxides, the gap in r²SCAN with a U missed measured ones by 0.5 eV on average, and was about as often too wide as too narrow.", "r²SCAN+U can choose the wrong magnetic order, or give one to a crystal that really has none."], "structure": {"cell": {"a": 5.499, "b": 9.527, "c": 5.71, "beta": 108.72}, "sites": [["Na", "2a", 0, 0, 0], ["Na", "4g", 0, 0.3357, 0], ["Fe", "2d", 0, 0.5, 0.5], ["In", "4h", 0, 0.1668, 0.5], ["O", "4i", 0.2516, 0, 0.7082], ["O", "8j", 0.2292, 0.3408, 0.7106]], "relaxed_in": "r²SCAN+U (U = 2.5 eV on Fe)", "starting_structure": "a calculated one from the Alexandria database"}, "values": {"refractive_index_at_long_wavelengths": 1.9, "electronic_permittivity": 3.62, "refractive_index_at_589_nm": 1.95, "refractive_index_at_589_nm_by_polarisation": {"perpendicular to the ab plane": 1.87, "at 4° from b": 1.99, "at 4° from a": 2.0}, "birefringence_at_long_wavelengths": 0.111, "birefringence_at_589_nm": 0.127, "abbe_number": 23, "onset_of_direct_absorption_at_1_per_μm_eV": 3.84, "onset_above_band_gap_eV": 0.25, "onset_of_direct_absorption_at_10_per_μm_eV": 4.42, "direct_absorption_at_589_nm_per_μm": 0, "efficiency_of_an_ideal_solar_cell_0.5_μm_thick_by_direct_absorption_percent": 0.2}, "ground_state": {"method": "r²SCAN+U", "program": "dft", "energy_above_hull_meV_per_atom": 18, "magnetic_order": "antiferromagnetic"}, "notes_on_the_results": {"notes": ["Every transition is moved up by 0.98 eV, which makes the least direct gap 3.66 eV, as in HSE06. The band gap in HSE06 is 3.59 eV, and without phonons nothing is absorbed between the two.", "The transition across r²SCAN+U's least direct gap is forbidden or nearly so: its Kane energy 2|p|²/m is under 0.01 eV. The first transition at that point whose mean Kane energy is 1 eV or more lies 0.80 eV higher.", "Some polarisation reaches 1 per μm at 3.81 eV, and at 3.99 eV all of them do, a spread of 0.18 eV. The first polarisation lies at 35° from b and the last nearly perpendicular to the ab plane, 83° apart.", "Up to 11 eV, the mean ε₂, smoothed by 0.1 eV, has peaks of 2.2 at 4.7 eV, 4.0 at 5.7 eV, 3.2 at 6.5 eV and 3.2 at 9.2 eV."]}, "run_times": {"this_property": ["HSE06 single point with band energies (24 atoms, 32 k-points, bands at 5 k-points, spin-polarised): 2.1 min on 16 vCPUs (Intel Xeon).", "r²SCAN+U single point with independent-particle optics (24 atoms, 144 k-points, 72-point k-mesh for the optics, 180 bands, k·p interpolation between the k-points, spin-polarised): 2.6 min on 16 vCPUs (Intel Xeon).", "r²SCAN+U single point with independent-particle optics (24 atoms, 144 k-points, 1 k-point for the optics, 46 empty bands, spin-polarised): 2.3 min on 16 vCPUs (Intel Xeon).", "Together these used 1.9 vCPU-hours."]}}